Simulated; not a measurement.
{"formula": "Ba2ErCl7", "space_group": "P2_1/c", "property": "Bader charges", "method": {"name": "r²SCAN+rVV10, with Bader's analysis of the density", "program": "our DFT code", "known_error": "In our tests on ten compounds of lanthanides with 4f in the core, our DFT code's charge on the lanthanide was 0.03 to 0.08 e higher than VASP's, and no other element's differed by more."}, "notes": ["A Bader charge is not an oxidation state: in a salt it's usually smaller, and in an alloy it also counts how the atoms share the space.", "Our own script averages the atoms' charges, and gives any maximum of the density on a bond between two like atoms of a non-metal or metalloid to those atoms.", "The remaining notes are on the crystal's structure and ground state.", "Er is calculated as trivalent, with its 4f electrons held in the core, so their moment and levels are left out. Its PAW file is pslibrary's, regenerated with an added f projector that was set by agreement with VASP.", "The gap in r²SCAN+rVV10 is usually too narrow, but the 4f levels that are left out, above all Pr's and Tb's, can really lie inside a wide gap, and make the real one narrower still."], "caution": "The crystal's structure or ground state is in some doubt; see the notes after the results.", "structure": {"cell": {"a": 6.74, "b": 15.465, "c": 10.463, "beta": 90.56}, "sites": [["Ba", "4e", 0.2363, 0.0611, 0.3238], ["Ba", "4e", 0.2366, 0.7201, 0.4506], ["Er", "4e", 0.283, 0.1268, 0.782], ["Cl", "4e", 0.0116, 0.2429, 0.3022], ["Cl", "4e", 0.0131, 0.105, 0.586], ["Cl", "4e", 0.2094, 0.5408, 0.2861], ["Cl", "4e", 0.2114, 0.1396, 0.0296], ["Cl", "4e", 0.3678, 0.5701, 0.6225], ["Cl", "4e", 0.5001, 0.2284, 0.2961], ["Cl", "4e", 0.4977, 0.6044, 0.9287]], "relaxed_in": "r²SCAN+rVV10", "starting_structure": "a measured one from the Crystallography Open Database"}, "values": {"mean_charges_e": {"Ba": 1.63, "Er": 2.14, "Cl": -0.77}, "mean_basin_volumes_Å3": {"Ba": 25.7, "Er": 14.4, "Cl": 29.5}}, "ground_state": {"method": "r²SCAN+rVV10", "program": "our DFT code", "energy_above_hull_meV_per_atom": 0, "magnetic_order_without_4f_moments": "none"}, "notes_on_the_results": {"notes": ["The remaining notes are on the crystal's structure and ground state.", "Learned potentials relaxed some other structures of this formula and put them higher, and DFT didn't calculate them, so one may still be lower."]}, "run_times": {"this_property": ["Our DFT code, r²SCAN+rVV10 single point with Bader charges (40 atoms, 36 k-points): 52 s on 16 vCPUs (AMD EPYC)."]}}